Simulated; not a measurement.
{"property": "core-level binding energies and their shifts (XPS)", "surface": "bare β-Si₃N₄(0001)", "series": ["Core levels after adsorption of GaEt3 on β-Si₃N₄(0001), changing how the surface is ended"], "slab": "The slab was cut from the bulk crystal, with five atomic planes. Its lowest layers are held at the bulk's places, and their cut bonds are capped with H. Its top was annealed with the learned potential PET-MAD-S 1.6, and r²SCAN+rVV10 then chose among several forms. Here its cell has 45 Si, 60 N, 33 H, Ga and 6 C in all, on 1.50 nm², which makes 0.67 of the added species per nm². This is the cleaved face, whose threefold Si and twofold N atoms have states in the gap. The crystal's own narrow channels run straight through the slab, to its held back. The clean face is metastable, as a rearranged form of a slab of 123 atoms lies about 1.5 eV lower in r²SCAN+rVV10.", "definition": "A binding energy is the energy that takes one electron out of that atom's core shell, with the other electrons relaxed and the nuclei held, as in the main line of an X-ray photoelectron spectrum (XPS). It counts from the clean face's vacuum level, with the substrate's own lines held where they are on the clean face, as spectra are aligned in practice. A measured spectrum counts from the sample's Fermi level, and so lies several eV lower, so it's the distances between the lines here, the substrate's included, that compare with one. A shift is this line less the other, so that a positive one is a higher binding energy. Its initial-state part is the change in the depth of the shell's Kohn–Sham level without a hole, and its final-state part is the rest, which is negative where the hole is better screened. Satellites, multiplets and vibrations are left out.", "method": "Plane-wave PAW DFT in VASP 6.6.1, in r²SCAN, HSE06 and PBEsol, all on that one structure, with a cutoff of 450 eV, real-space projectors, Gaussian smearing of 0.05 eV, the Γ point, and the Coulomb kernel cut off across the vacuum. The PAW files are Si_GW, N_GW, H, Ga_d and C. Each energy is the difference of two self-consistent total energies, with and without the hole (ΔSCF). The hole is spherical and has no spin, and the rest of the core is frozen. The runs have no spin. The electron leaves the slab. Our own classical correction turns the thin slab, with a hole in every cell, into a thick solid with one hole. It treats the hole as a charge in a layered dielectric (after Komsa and Pasquarello, Phys. Rev. Lett. 110, 095505, 2013), whose permittivity is the slab's own answer to a field in r²SCAN. With a hole the bands' fillings are held, with few or no empty bands, so VASP's warnings of too few bands and of their order are expected. The energy is minimised until a step gains under 3 meV, or for at most 16 steps (twice, if those still gain over 30), in PBEsol from the ground state's orbitals, and then in each other functional from the last one's. That aims at the state which grows out of the ground state, though where the hole pulls an empty level down, electrons can drift into it. Charges are Bader's, from critic2, and count the hole's own. They're only a rough guide to a shift, since a hole makes its atom's basin swell, and the border between two atoms of one element moves easily. So a species' gain of Bader electrons overstates what the hole draws from the slab, most of all where its atom is bonded to the surface. A bond here is a distance within about 0.4 Å of the sum of two covalent radii.", "scale": "The calculation gives only differences, so each functional is made to match one measured line of each element, which no shift depends on: Ga 2p3/2 at 1116.4 eV from the Fermi level in gallium (as given by the X-Ray Data Booklet), with HSE06 made to match r²SCAN on GaMe3 gas instead; C 1s at 290.84 eV in CH4 gas (as given by Wang and Chong, 2025); Si 2p3/2 at 107.1 eV in SiH4 gas (our estimate from the 107.3 eV that Ozaki et al., 2016 give for Si 2p, which we take for the doublet's centre); N 1s at 405.52 eV in NH3 gas (as given by Jana and Herbert, 2023). ", "known_errors": "Our lab check was on OH, water and small molecules on oxides, half of them on TiO₂. r²SCAN missed 14 measured shifts between two lines of one element in one sample by 0.30 eV on average, or 11% of their mean size (HSE06 by 0.31 eV and PBEsol by 0.29 eV), and by 1.1 at most, and had the right sign in 14 of the 14 of 0.2 eV or more. It missed 4 distances between lines of unlike elements by 0.34 eV on average, or 0.16% (HSE06 by 0.26 eV and PBEsol by 0.53 eV), and by 0.5 at most. That met our own marks. It had no case like this one, with such a species on this sort of substrate, so these values' errors may be larger. The scale of Ga is set in a metallic crystal, and carries over to other materials less well. On such scales r²SCAN's binding energies of gases were off from measurements by -0.1 to +0.1 eV for Sn, -1.2 to -0.3 eV for Ti, -1.1 to -0.3 eV for Cr, +0.3 to +0.4 eV for Fe and +0.2 to +0.9 eV for Co (at most 0.3%), and no other element was tested. A distance between such a line and another element's has that error too, and shifts between like compounds should be surer. On the molecules by which we chose the PAW files, r²SCAN's shifts differed on average from those of all-electron PySCF, whose whole core relaxes, by 0.04 eV for Ga (2%; 4 molecules; 0.29 eV in the final-state part alone), 0.05 eV for C (1%; 10 molecules; 0.03 eV in the final-state part alone), 0.18 eV for Si (7%; 6 molecules; 0.11 eV in the final-state part alone) and 0.04 eV for N (1%; 8 molecules; 0.02 eV in the final-state part alone). In tests on a few insulators and semiconductors, a line moved by 0.03 eV on average and 0.16 at most with the holes twice as far apart, at the same coverage (21 holes, in PBEsol); by 0.03 eV on average and 0.10 at most with a thicker slab (9 holes, in PBEsol); by 0.01 eV on average and 0.08 at most with a finer k-mesh (15 holes, in PBEsol); by 0.03 eV on average and 0.13 at most with a cutoff of 600 eV and exact projectors (9 holes, in r²SCAN). Between our thin slabs of one compound, the distance of the substrate's own lines from each other varies by up to about 0.4 eV (0.7 in SrTiO₃). No shift of a surface species from a free molecule was checked against measurements, and such a one also has the error of the face's vacuum level. The lines are for this coverage, and include the field of the species in the other cells. In three PBEsol tests outside metals, a quarter of the coverage moved a line by 0.14 to 0.37 eV, or 14 to 27% of the species' change to the vacuum level. A line also depends on its structure: bonds 0.02 Å shorter moved one molecule's Hf 4f by 0.22 eV.", "doubts_on_the_structure": ["It counts as whole, but has 1 Ga–C bond stretched by over 18%, and so has gone part of the way to a reaction."], "substrate": {"about": "Its own lines are of a hole on one atom near the clean slab's middle, which is only 3 Å under its outermost atoms, moved by their initial-state shifts to the mean of that element's atoms there.", "binding_energy_eV": {"Si 2p3/2": {"r²SCAN": 106.81, "HSE06": 106.81, "PBEsol": 106.73}, "N 1s": {"r²SCAN": 402.64, "HSE06": 402.66, "PBEsol": 402.81}}, "standard_deviation_of_those_atoms'_levels_in_r²SCAN_eV": {"Si": 0.15, "N": 0.25}, "electronic_permittivity_in_the_slab's_middle_in_r²SCAN": 4.3, "change_of_the_vacuum_level_from_the_clean_face's_in_r²SCAN_eV": -1.14}, "lines": [{"line": "Ga 2p3/2", "atom": "Ga1", "which_is": "Ga in GaEt3, bonded to 2 C, and to N of the surface", "atoms_like_it_with_itself": 1, "bond_lengths_ang": {"C": [1.95, 2.0], "surface N": [1.93]}, "height_over_the_clean_face's_outermost_heavy_atom_ang": 1.6, "binding_energy_eV": {"r²SCAN": 1123.31, "HSE06": 1123.34, "PBEsol": 1123.16}, "shifts": [{"from": "free GaEt3's Ga bonded to 3 C", "eV": {"r²SCAN": 0.55, "HSE06": 0.57, "PBEsol": 0.49}, "initial-state_part_in_r²SCAN_eV": 1.78, "final-state_part_in_r²SCAN_eV": -1.23}], "in_r²SCAN": {"bader_charge_without_and_with_the_hole_e": [1.36, 1.61], "species'_gain_of_bader_electrons_with_the_hole": 0.28, "correction_for_the_hole's_images_already_included_eV": 2.13}}, {"line": "C 1s", "atom": "C2", "which_is": "C in GaEt3, bonded to 2 H and C, and to Si of the surface", "atoms_like_it_with_itself": 1, "bond_lengths_ang": {"H": [1.1, 1.11], "C": [1.53], "surface Si": [1.89]}, "height_over_the_clean_face's_outermost_heavy_atom_ang": 1.4, "binding_energy_eV": {"r²SCAN": 290.08, "HSE06": 290.12, "PBEsol": 290.16}, "shifts": [{"from": "free GaEt3's C bonded to 2 H, C and Ga", "eV": {"r²SCAN": 0.6, "HSE06": 0.61, "PBEsol": 0.55}, "initial-state_part_in_r²SCAN_eV": 1.8, "final-state_part_in_r²SCAN_eV": -1.2}], "in_r²SCAN": {"bader_charge_without_and_with_the_hole_e": [-0.71, -1.42], "species'_gain_of_bader_electrons_with_the_hole": 0.25, "correction_for_the_hole's_images_already_included_eV": 2.12}}, {"line": "C 1s", "atom": "C3", "which_is": "C in GaEt3, bonded to 2 H, C and Ga", "atoms_like_it_with_itself": 2, "bond_lengths_ang": {"H": [1.09, 1.09], "C": [1.52], "Ga": [1.95]}, "height_over_the_clean_face's_outermost_heavy_atom_ang": 2.3, "binding_energy_eV": {"r²SCAN": 289.85, "HSE06": 289.87, "PBEsol": 289.94}, "shifts": [{"from": "free GaEt3's C bonded to 2 H, C and Ga", "eV": {"r²SCAN": 0.37, "HSE06": 0.35, "PBEsol": 0.33}, "initial-state_part_in_r²SCAN_eV": 1.55, "final-state_part_in_r²SCAN_eV": -1.18}], "in_r²SCAN": {"bader_charge_without_and_with_the_hole_e": [-0.37, -1.19], "species'_gain_of_bader_electrons_with_the_hole": 0.2, "range_of_the_like_atoms'_initial-state_shifts_from_this_one_eV": [0.0, 0.27], "correction_for_the_hole's_images_already_included_eV": 2.19}}, {"line": "C 1s", "atom": "C4", "which_is": "C in GaEt3, bonded to 3 H and C", "atoms_like_it_with_itself": 1, "bond_lengths_ang": {"H": [1.09, 1.09, 1.12], "C": [1.52]}, "height_over_the_clean_face's_outermost_heavy_atom_ang": 2.0, "binding_energy_eV": {"r²SCAN": 290.84, "HSE06": 290.89, "PBEsol": 290.79}, "shifts": [{"from": "free GaEt3's C bonded to 3 H and C", "eV": {"r²SCAN": 0.52, "HSE06": 0.56, "PBEsol": 0.45}, "initial-state_part_in_r²SCAN_eV": 2.24, "final-state_part_in_r²SCAN_eV": -1.72}], "in_r²SCAN": {"bader_charge_without_and_with_the_hole_e": [0.02, -1.07], "species'_gain_of_bader_electrons_with_the_hole": 0.2, "correction_for_the_hole's_images_already_included_eV": 2.15}}, {"line": "C 1s", "atom": "C5", "which_is": "C in GaEt3, bonded to 3 H and C", "atoms_like_it_with_itself": 1, "bond_lengths_ang": {"H": [1.09, 1.09, 1.15], "C": [1.51]}, "height_over_the_clean_face's_outermost_heavy_atom_ang": 1.8, "binding_energy_eV": {"r²SCAN": 291.23, "HSE06": 291.3, "PBEsol": 291.17}, "shifts": [{"from": "free GaEt3's C bonded to 3 H and C", "eV": {"r²SCAN": 0.91, "HSE06": 0.96, "PBEsol": 0.83}, "initial-state_part_in_r²SCAN_eV": 2.68, "final-state_part_in_r²SCAN_eV": -1.77}], "in_r²SCAN": {"bader_charge_without_and_with_the_hole_e": [-0.1, -1.13], "species'_gain_of_bader_electrons_with_the_hole": 0.21, "correction_for_the_hole's_images_already_included_eV": 2.1}}, {"line": "C 1s", "atom": "C6", "which_is": "C in GaEt3, bonded to 3 H and C", "atoms_like_it_with_itself": 1, "bond_lengths_ang": {"H": [1.09, 1.09, 1.09], "C": [1.53]}, "height_over_the_clean_face's_outermost_heavy_atom_ang": 2.7, "binding_energy_eV": {"r²SCAN": 290.71, "HSE06": 290.7, "PBEsol": 290.69}, "shifts": [{"from": "free GaEt3's C bonded to 3 H and C", "eV": {"r²SCAN": 0.39, "HSE06": 0.37, "PBEsol": 0.34}, "initial-state_part_in_r²SCAN_eV": 1.45, "final-state_part_in_r²SCAN_eV": -1.06}], "in_r²SCAN": {"bader_charge_without_and_with_the_hole_e": [-0.01, -1.1], "species'_gain_of_bader_electrons_with_the_hole": 0.16, "correction_for_the_hole's_images_already_included_eV": 2.27}}, {"line": "Si 2p3/2", "atom": "Si7", "which_is": "surface Si bonded to 3 N, and to C of the species", "atoms_like_it_with_itself": 1, "bond_lengths_ang": {"N": [1.63, 1.78, 1.83], "species C": [1.89]}, "height_over_the_clean_face's_outermost_heavy_atom_ang": -0.2, "binding_energy_eV": {"r²SCAN": 106.11, "HSE06": 106.13, "PBEsol": 106.09}, "shifts": [{"from": "the substrate's own line", "eV": {"r²SCAN": -0.69, "HSE06": -0.68, "PBEsol": -0.64}, "initial-state_part_in_r²SCAN_eV": -0.64, "final-state_part_in_r²SCAN_eV": -0.05}], "in_r²SCAN": {"bader_charge_without_and_with_the_hole_e": [2.99, 2.68], "correction_for_the_hole's_images_already_included_eV": 1.94}}, {"line": "N 1s", "atom": "N8", "which_is": "surface N bonded to 2 Si, and to Ga of the species", "atoms_like_it_with_itself": 1, "bond_lengths_ang": {"Si": [1.66, 1.75], "species Ga": [1.93]}, "height_over_the_clean_face's_outermost_heavy_atom_ang": -0.2, "binding_energy_eV": {"r²SCAN": 402.96, "HSE06": 403.01, "PBEsol": 403.15}, "shifts": [{"from": "the substrate's own line", "eV": {"r²SCAN": 0.33, "HSE06": 0.35, "PBEsol": 0.34}, "initial-state_part_in_r²SCAN_eV": 0.49, "final-state_part_in_r²SCAN_eV": -0.16}], "in_r²SCAN": {"bader_charge_without_and_with_the_hole_e": [-2.1, -1.61], "correction_for_the_hole's_images_already_included_eV": 1.96}}], "agreement_of_the_functionals": {"shifts_whose_sign_they_agree_on": 8, "shifts_whose_sign_they_disagree_on": 0, "their_mean_span": "0.07 eV, or 13% of the shifts' mean size"}, "clean_face's_top_atoms'_binding_energies_in_r²SCAN_eV": ["N bonded to 3 Si, 0.0 Å deep: 404.16", "Si bonded to 3 N, 0.5 Å deep: 107.24", "N bonded to 2 Si, 0.2 Å deep: 401.74", "Si bonded to 4 N, 1.6 Å deep: 106.64", "N bonded to 3 Si, 1.7 Å deep: 402.12", "N bonded to 3 Si, 1.7 Å deep: 402.98"], "structure": {"about": "In Å, with z along the outward normal. The atoms with lines are numbered, and the rest of the species and the slab's nearest atoms follow.", "cell_ang": [[13.158, 0.0, 0.0], [-6.579, 11.395, 0.0], [0.0, 0.0, 21.0]], "atoms": ["Ga1 0.00 0.00 0.00", "C2 -1.67 -1.77 -0.21", "C3 -0.69 1.70 0.66", "C4 0.42 2.70 0.41", "C5 2.64 -1.38 0.20", "C6 -2.40 -2.29 1.03", "Si7 -2.05 -2.68 -1.81", "N8 0.39 -0.32 -1.86", "H -3.46 -2.06 0.97", "H -2.29 -3.38 1.10", "H -2.01 -1.85 1.95", "H -1.94 -0.71 -0.39", "H -0.59 -1.99 -0.10", "C 1.48 -0.86 1.03", "H 3.50 -0.72 0.11", "H 3.02 -2.37 0.48", "H 2.34 -1.76 -0.85", "H 1.04 -1.67 1.62", "H 1.85 -0.12 1.74", "H 0.51 2.85 -0.70", "H 0.20 3.72 0.73", "H 1.39 2.41 0.82", "H -1.60 2.02 0.15", "H -0.89 1.61 1.73", "N -1.36 -4.16 -1.86", "Si 2.03 -0.44 -2.03", "Si -0.65 -0.35 -3.27", "N -1.67 -1.74 -3.28", "N -3.87 -2.78 -1.67", "Si 1.90 2.55 -2.06", "N 2.71 -3.75 -1.87", "N -1.45 3.46 -1.87", "N 2.55 -1.34 -3.36", "N -3.89 0.07 -1.84", "N 5.13 -0.36 -1.86", "N 2.76 1.08 -1.63", "N 0.77 2.39 -3.32", "N 2.75 3.90 -1.85", "N -1.65 1.05 -3.25", "Si 3.22 -2.97 -3.27", "Si -0.99 -4.96 -3.25", "N 0.31 -0.38 -4.76", "Si -4.64 -1.33 -2.11", "Si -2.10 -2.56 -4.76", "Si -0.96 2.64 -3.26", "Si 4.43 1.06 -2.11", "Si -4.70 -4.19 -2.12", "N -1.39 -4.13 -4.78"]}, "run_times": ["the ground state of a slab in VASP, in PBEsol and then r²SCAN and then HSE06, with its answer to a field (145 atoms): 1,102 s on 16 vCPUs (Intel Xeon).", "a core hole of a slab in VASP, in PBEsol and then r²SCAN and then HSE06, 8 runs (145 atoms): 725 to 1,032 s each on 16 vCPUs (AMD EPYC, Intel Xeon)."]}